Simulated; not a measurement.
{"formula": "Mg3(BO3)F3", "space_group": "P6_3/m", "property": "band gap under pressure", "method": {"name": "r²SCAN, from cells of slightly less and more volume with the shape and atoms relaxed, at 0 K", "program": "dft", "known_error": "In our tests of r²SCAN on nine mostly stiff crystals without moments, the gap's dE/d ln V was on average 1.0 eV from the measured one and its dE/dP 7 meV per GPa, though a soft crystal's error per GPa can be many times that."}, "notes": ["The remaining notes are on the crystal's structure and ground state.", "The gap in r²SCAN is typically 20 to 30% too narrow, by our tests."], "structure": {"cell": {"a": 8.806, "c": 3.088}, "sites": [["Mg", "6h", 0.367, 0.0299, 0.25], ["B", "2c", "1/3", "2/3", 0.25], ["O", "6h", 0.1545, 0.6042, 0.25], ["F", "6h", 0.3, 0.2101, 0.25]], "relaxed_in": "r²SCAN", "starting_structure": "a calculated one from the Materials Project"}, "values": {"gap_slope_with_pressure_meV_per_GPa": 67.1, "gap_slope_with_log_volume_eV": -7.81, "least_direct_gap_slope_with_log_volume_eV": -7.93, "hydrostatic_bulk_modulus_GPa": 116}, "ground_state": {"method": "r²SCAN", "program": "dft", "energy_above_hull_meV_per_atom": 0, "band_gap_eV": 6.42, "magnetic_order": "none"}, "notes_on_the_results": {"notes": ["With 2% less and more volume (steps of 0.02 in ln V), and the shape and atoms relaxed, the pressure changes by +2.42 and −2.23 GPa, which is a bulk modulus of 116 GPa. Each 1% of volume changes a by 0.29% and c by 0.42%.", "The r²SCAN gap changes by +156 meV when squeezed and by −156 meV when stretched, so dE/d ln V is −7.81 eV and dE/dP is 67.1 meV per GPa.", "The least direct gap changes by +159 meV when squeezed and by −158 meV when stretched, so its dE/d ln V is −7.93 eV and its dE/dP is 68.3 meV per GPa."]}, "run_times": {"this_property": ["r²SCAN relaxation in a fixed cell, 5 runs (20 atoms, 300 k-points): from 9 s (2 steps) to 13 s (5 steps) on 16 vCPUs (AMD EPYC), summing to 57 s.", "r²SCAN single point with band energies, 3 runs (20 atoms, 72 k-points): from 15 s (bands at 38 k-points) to 18 s (bands at 42 k-points) on 4 vCPUs (AMD EPYC), summing to 48 s.", "Together these used 18 vCPU-minutes."]}}